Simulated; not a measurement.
{"formula": "CsUV3O11", "space_group": "P2_1/c", "property": "band gap", "method": {"name": "HSE06, without phonons or spin–orbit coupling, but for the values that name the coupling", "program": "dft", "known_error": ""}, "notes": ["The change that spin–orbit coupling makes to the gap is from HSE06 made self-consistent with it.", "HSE06's band edges weren't searched for again with the coupling, so its gap with that may really be narrower.", "Coordinates of k are in the reciprocal axes of the conventional cell."], "caution": "The crystal's structure or ground state is in some doubt; see the notes after the results.", "values": {"band_gap_eV": 3.38, "gap_type": "direct", "valence_top_at": "zone-boundary point k = (0.5, 0, 0)", "conduction_bottom_at": "zone-boundary point k = (0.5, 0, 0)", "least_direct_gap_eV": 3.38, "band_gap_with_spin_orbit_eV": 3.21, "least_direct_gap_with_spin_orbit_eV": 3.21}, "structure": {"cell": {"a": 12.035, "b": 6.799, "c": 11.868, "beta": 108.23}, "sites": [["Cs", "4e", 0.0562, 0.2348, 0.3781], ["U", "4e", 0.3198, 0.5013, 0.193], ["V", "4e", 0.2716, 0.7494, 0.9276], ["V", "4e", 0.274, 0.0042, 0.1786], ["V", "4e", 0.3646, 0.249, 0.9569], ["O", "4e", 0.1312, 0.7448, 0.8822], ["O", "4e", 0.134, 0.0199, 0.1351], ["O", "4e", 0.1625, 0.0092, 0.6418], ["O", "4e", 0.3074, 0.6913, 0.5867], ["O", "4e", 0.3088, 0.6918, 0.7914], ["O", "4e", 0.3075, 0.0049, 0.8969], ["O", "4e", 0.3119, 0.0041, 0.4826], ["O", "4e", 0.3175, 0.1909, 0.0879], ["O", "4e", 0.3201, 0.1905, 0.2971], ["O", "4e", 0.475, 0.5033, 0.2429], ["O", "4e", 0.5031, 0.2451, 0.0014]], "relaxed_in": "r²SCAN+rVV10", "starting_structure": "a measured one from the Crystallography Open Database"}, "ground_state": {"method": "r²SCAN+rVV10", "program": "dft", "energy_above_hull_meV_per_atom": 0, "band_gap_eV": 2.23, "band_gap_with_spin_orbit_eV": 2.09, "magnetic_order": "none"}, "notes_on_the_results": {"notes": ["The valence bands are as high at Γ, to within 0.01 eV.", "A uranyl group also absorbs light from about 2.5 eV (Skrodzki et al., 2018, Sci. Rep. 8, 11629), by an excitation within the group, which a band gap leaves out.", "The remaining notes are on the crystal's structure and ground state.", "The ground state's band edges weren't searched for again with spin–orbit coupling, so its gap with that may be too wide."]}, "run_times": {"this_property": ["HSE06 single point with band energies, 2 runs (64 atoms, 9 k-points): 5.9 min (bands at 1 k-point) and 11 min (bands at 7 k-points) on 32 vCPUs (Intel Xeon).", "HSE06+SOC single point with band energies (64 atoms, 9 k-points, bands at 1 k-point): 94 min on 8 vCPUs (AMD EPYC).", "Together these used 22 vCPU-hours."]}}